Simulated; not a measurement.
{"formula": "PtSnS", "space_group": "P2_13", "property": "relaxed structure and formation energy", "method": {"name": "r²SCAN", "program": "our DFT code", "known_error": "On compounds other than oxides and halides in our tests, it missed measured formation enthalpies by 0.06 eV per atom and volumes by 1.6% on average. Its competing phases and elements may have used any of our builds. Put on one zero, their energies agreed within 0.13 meV per atom in nine of ten, but about one magnetic run in fifty ended in another state."}, "notes": ["A learned potential took the relaxation's first steps, and DFT finished it. No distortion of lower symmetry was looked for, except any that an order of spins or orbitals brings, so the crystal may be unstable against one.", "The values with spin–orbit coupling rest on a further run, with no atom moved. All the others leave it out. In our tests on six compounds, our DFT code and VASP differed by 0.01 eV per atom on average in the coupling's effect on the formation energy.", "The hull is built from a list of measured and predicted phases of these elements, in the same method. Most of those were relaxed by a learned potential and then loosely by DFT, which in a few left the potential's cell as it was.", "In our tests the cohesive energies of 22 transition metals missed by 0.4 eV per atom on average, and a compound carries its elements' errors in proportion.", "The formation energy is relative to fcc Pt, grey Sn and orthorhombic S₈.", "The relaxed crystal is itself among the listed phases, one from the Materials Project."], "structure": {"cell": {"a": 6.163}, "sites": [["Pt", "4a", 0.0102, 0.0102, 0.0102], ["Sn", "4a", 0.3808, 0.3808, 0.3808], ["S", "4a", 0.6187, 0.6187, 0.6187]], "relaxed_in": "r²SCAN", "before_relaxation": {"source": "a calculated one from the Materials Project", "space_group": "P2_13", "cell": {"a": 6.165}, "sites": [["Pt", "4a", 0.0104, 0.0104, 0.0104], ["Sn", "4a", 0.3809, 0.3809, 0.3809], ["S", "4a", 0.6186, 0.6186, 0.6186]]}}, "values": {"formation_energy_eV_per_atom": -0.657, "energy_above_hull_meV_per_atom": 0, "cohesive_energy_eV_per_atom": 4.62, "band_gap_eV": 0.87, "gap_is_direct": false, "least_direct_gap_eV": 1.19, "density_g_per_cm3": 9.81, "volume_Å3_per_atom": 19.51, "magnetic_order": "none", "formation_energy_with_spin_orbit_eV_per_atom": -0.641, "band_gap_with_spin_orbit_eV": 0.84, "least_direct_gap_with_spin_orbit_eV": 1.15, "dimensions_of_bonding": 3, "is_polar": false, "nearest_neighbours_Å": {"Pt–S": 2.51, "Sn–S": 2.54}, "neighbours": {"Pt": "3 S at 2.51 Å and 3 Sn at 2.63 Å", "Sn": "1 S at 2.54 Å and 3 Pt at 2.63 Å [6 more S at 3.48 Å]", "S": "3 Pt at 2.51 Å and 1 Sn at 2.54 Å"}, "shortest_distances_of_other_pairs_Å": {"Sn–Sn": 3.78}, "lowest_mixture_of_other_formulas": [{"formula": "PtSn", "space_group": "P6_3/mmc", "share_of_atoms": 0.476, "formation_energy_eV_per_atom": -0.607, "structure_is_from": "the Materials Project"}, {"formula": "PtSn2S6", "space_group": "P-31m", "share_of_atoms": 0.429, "formation_energy_eV_per_atom": -0.511, "structure_is_from": "our own calculations"}, {"formula": "PtS", "space_group": "P4_2/mmc", "share_of_atoms": 0.095, "formation_energy_eV_per_atom": -0.546, "structure_is_from": "the Materials Project"}], "energy_above_that_mixture_meV_per_atom": -97}, "measured": ["Measured on PtSnS (orthorhombic): density 10.06 g/cm³ (X-ray density)."], "notes_on_the_results": {"notes": ["Through its 3 S, Pt shares corners with 6 Pt (Pt–S–Pt 117°). That count leaves out Sn.", "Another structure of this formula, one built by analogy with a form of PtGeS, in space group Pca2_1, lies 3 meV per atom below the crystal, which counts as a tie, and has nearly the same volume.", "No moments survive from a start with parallel spins.", "The band gap is indirect, from a point near k = (0.39, 0, 0.33) to a point near k = (0.17, 0, 0). The least direct gap lies at a point near k = (0.22, 0, 0.18). Here k is in the reciprocal axes of the conventional cell.", "At its size, the gap in r²SCAN is typically 20 to 40% too narrow, by our tests, and can be under half the real one."]}, "run_times": {"relaxation_and_ground_state": ["The learned potential PET-MAD, first guess at the structure, which DFT may not use (12 atoms): 10 s on 4 vCPUs (AMD EPYC).", "Our DFT code, r²SCAN single point, 3 runs (12 atoms): from 8 s (54 k-points) to 13 s (54 k-points, spin-polarised) on 4 vCPUs (AMD EPYC), summing to 33 s.", "Our DFT code, r²SCAN relaxation (12 atoms, 54 k-points, 5 steps): 16 s on 4 vCPUs (AMD EPYC).", "Our DFT code, r²SCAN single point with band energies, 3 runs (12 atoms, 5×5×5 k-mesh): from 11 s (bands at 10 k-points) to 18 s (bands at 37 k-points) on 4 vCPUs (AMD EPYC), summing to 46 s.", "Our DFT code, r²SCAN+SOC single point with band energies, 2 runs (12 atoms, 54 k-points, bands at 10 k-points): 12 to 21 s each on 16 vCPUs (AMD EPYC).", "Together these used 16 vCPU-minutes."]}}